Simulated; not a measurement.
{"formula": "CsGeI3", "space_group": "R3m", "property": "an insulator's optical gap, which is its quasiparticle gap less the exciton's binding", "method": {"name": "G₀W₀ with the Wannier–Mott model, starting from the crystal as relaxed in r²SCAN+rVV10", "program": "dft", "as_run": ["Optical gap by G₀W₀, with the Wannier–Mott model in place of the Bethe–Salpeter equation, in the DFT code, from r²SCAN's states on its structure from r²SCAN+rVV10. Spin–orbit coupling, phonons and the ions' screening are left out."], "by_quantity": ["optical gap: G₀W₀ and the Wannier–Mott model, for the lowest exciton, which may be dark or indirect; with the binding by the Wannier–Mott model"], "in_general": "The lowest singlet exciton's binding energy is taken off G₀W₀'s gap from r²SCAN, which copper can make 1 eV too low. Spin–orbit coupling, phonons and the ions' screening are left out. The result missed 45 measured optical gaps above 3 eV by 0.4 eV on average, against HSE06's 0.8. It was 0.3 eV too high in d⁰ and f⁰ oxides under 5 eV, probably partly because our basis is incomplete, and averaged 0.3 too low above 5 eV. The DFT code calculates the quasiparticle levels and solves the equation. Our own scripts extrapolate both in k-points and basis, subtract the binding from the gap, and use the Wannier–Mott formula for an exciton that is too wide.", "caveats": ["No parameter was fitted to measurement, but r²SCAN is G₀W₀'s usual start here because it came nearest to measured gaps in tests, which may have included this crystal."]}, "notes": ["Optical gap by G₀W₀, with the Wannier–Mott model in place of the Bethe–Salpeter equation, in the DFT code, from r²SCAN's states on its structure from r²SCAN+rVV10. Spin–orbit coupling, phonons and the ions' screening are left out."], "structure": {"cell": {"a": 8.322, "c": 10.51}, "sites": [["Cs", "3a", 0, 0, 0], ["Ge", "3a", 0, 0, 0.4682], ["I", "9b", 0.1657, 0.8343, 0.3367]], "relaxed_in": "r²SCAN+rVV10", "starting_structure": "a measured one from the Crystallography Open Database"}, "values": {"optical_gap_by_G₀W₀_and_the_Wannier–Mott_model_in_eV": "1.41 (with the binding by the Wannier–Mott model)", "energy_of_the_lowest_direct_exciton_by_G₀W₀_and_the_Wannier–Mott_model_in_eV": 1.41, "excess_of_the_least_direct_gap_over_the_band_gap_by_G₀W₀_before_the_exciton_in_eV": 0, "binding_energy_of_the_exciton_that_the_optical_gap_counts_in_eV": "0.02 (by the Wannier–Mott model)", "band_gap_by_G₀W₀_before_the_exciton_in_eV": 1.43, "is_found_to_have_a_dark_or_weak_lowest_exciton_with_no_bright_line_within_0.4_eV_(counted_as_no_if_its_brightness_isn't_calculated)": false}, "notes_on_the_results": {"notes": ["Band gap by G₀W₀: 1.43 eV, direct, at the zone-boundary point k = (0, 0, 1.5). Here k is in the reciprocal axes of the conventional cell.", "The bands' curvature at r²SCAN's least direct gap suggests an exciton with a radius of 48 Å, too wide for the equation's k-meshes, so the equation wasn't tried. The Wannier–Mott model stands in, with r²SCAN's masses and an electronic permittivity of 6.82 by perturbation theory. It gives a binding energy of 0.02 eV. The exciton's brightness isn't calculated.", "Optical gap: 1.41 eV, with a numerical error of about 0.06 eV.", "Spin–orbit coupling narrows r²SCAN's gap by 0.11 eV, which isn't included."], "on_the_method": {"caveats": ["The bands' curvature at r²SCAN's least direct gap suggests an exciton with a radius of 48 Å, too wide for the equation's k-meshes, so the equation wasn't tried. The Wannier–Mott model stands in, with r²SCAN's masses and an electronic permittivity of 6.82 by perturbation theory. It gives a binding energy of 0.02 eV."], "uncertainty_of_the_calculation": {"optical gap": "0.06 eV"}}}, "run_times": {"this_calculation": ["G₀W₀@r²SCAN quasiparticle energies with their ground state, 5 runs (5 atoms): from 32 s (2 k-points, 514 bands, 100 eV screening cutoff) to 11 min (2 k-points, 2,037 bands, 260 eV screening cutoff) on 4 vCPUs, summing to 22 min.", "G₀W₀@r²SCAN quasiparticle energies with their ground state, 2 runs (5 atoms, 514 bands, 100 eV screening cutoff): 3.7 min (4×4×4 k-mesh) and 18 min (128 k-points) on 16 vCPUs (AMD EPYC).", "r²SCAN+rVV10 single point with band energies (5 atoms, 108 k-points, bands at 19 k-points): 21 s on 4 vCPUs (Intel Xeon).", "r²SCAN single point, 2 runs (5 atoms): 8 s (54 k-points) and 11 s (196 k-points) on 4 vCPUs (Intel Xeon).", "r²SCAN single point with band energies, 6 runs (5 atoms): from 6 s (108 k-points, bands at 2 k-points) to 27 s (108 k-points, bands at 101 k-points) on 4 vCPUs, summing to 87 s.", "r²SCAN DFPT permittivity and Born charges with their ground state (5 atoms, 256 k-points, 800-point non-uniform k-mesh for the field's response in a reduced basis): 3.7 min on 16 vCPUs (AMD EPYC).", "r²SCAN+SOC single point with band energies (5 atoms, 80 k-points, with a search for the band edges over many further k-points): 56 s on 16 vCPUs (AMD EPYC).", "Together these used 8.7 vCPU-hours."]}}